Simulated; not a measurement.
{"formula": "RbTl2SF", "space_group": "P2_1/m", "property": "band gap", "method": {"name": "HSE06, without phonons or spin–orbit coupling, but for the values that name the coupling", "program": "dft", "known_error": "In our tests on 150 semiconductors to which it gave 1 to 4 eV, HSE06 missed the measured gap by 0.3 eV on average, and was up to about 1 eV too narrow in ionic ones."}, "notes": ["HSE06's band edges were sought on its k-mesh, at points where the ground state's bands lie at or near their edges, and where its own levels pointed to a narrower gap. So a place that symmetry doesn't fix is usually taken from those bands, and is only rough.", "The change that spin–orbit coupling makes to the gap is from HSE06 made self-consistent with it.", "In our tests on five halides of Tl or Pb, HSE06's gap with the coupling was 0.4 to 1.0 eV narrower than the measured one.", "Coordinates of k are in the reciprocal axes of the conventional cell."], "values": {"band_gap_eV": 1.91, "gap_type": "indirect", "valence_top_at": "near k = (0.18, 0.01, 0.19)", "conduction_bottom_at": "near k = (0, 0.36, 0.47)", "least_direct_gap_eV": 2.47, "least_direct_gap_at": "near k = (0.07, 0, 0.07)", "band_gap_with_spin_orbit_eV": 1.81, "least_direct_gap_with_spin_orbit_eV": 2.36}, "structure": {"cell": {"a": 7.017, "b": 3.974, "c": 9.859, "beta": 92.12}, "sites": [["Rb", "2e", 0.2325, 0.25, 0.0132], ["Tl", "2e", 0.1335, 0.25, 0.6378], ["Tl", "2e", 0.6343, 0.25, 0.6442], ["S", "2e", 0.6066, 0.25, 0.2367], ["F", "2e", 0.9107, 0.25, 0.8345]], "relaxed_in": "r²SCAN+rVV10", "starting_structure": "a calculated one from the Alexandria database"}, "ground_state": {"method": "r²SCAN+rVV10", "program": "dft", "energy_above_hull_meV_per_atom": 82, "band_gap_eV": 1.6, "band_gap_with_spin_orbit_eV": 1.5, "magnetic_order": "none"}, "run_times": {"this_property": ["HSE06 single point with band energies, 2 runs (10 atoms): 9 s (18 k-points, bands at 3 k-points) and 20 s (36 k-points, bands at 8 k-points) on 16 vCPUs (Intel Xeon).", "HSE06+SOC single point with band energies (10 atoms, 18 k-points, bands at 3 k-points): 88 s on 16 vCPUs (Intel Xeon).", "Together these used 31 vCPU-minutes."]}}